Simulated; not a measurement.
{"formula": "MnCoSi", "space_group": "Pnma", "property": "pair of antisites", "of": {"defect": "Co and Mn on each other's sites", "charge": 0}, "method": {"name": "r²SCAN supercell, relaxed in a fixed cell", "program": "dft", "known_error": "It wasn't checked against measurement; in seven tests a larger cell changed it by up to 0.34 eV, and may change it by more where the two atoms aren't neighbours or leave their sites."}, "notes": ["Those differ slightly, which adds to the error of any difference between the runs, and can by itself fail a check.", "Two nearby atoms of unlike elements, from among Co, Mn and Si, were exchanged in a ferromagnetic supercell of 72 atoms that repeats every 9.6 Å, and all atoms were relaxed in the fixed cell.", "The remaining notes are on the crystal's structure and ground state.", "r²SCAN can give a metal moments that are too large, or that the real one lacks, and can choose the wrong order.", "r²SCAN's large moments on Mn made several metals' volumes over 5% too large in our tests."], "values": {"energy_to_exchange_two_nearby_atoms_eV": 1.38}, "structure": {"cell": {"a": 5.764, "b": 3.705, "c": 6.743}, "sites": [["Mn", "4c", 0.0165, 0.25, 0.1872], ["Co", "4c", 0.1615, 0.25, 0.5581], ["Si", "4c", 0.2757, 0.25, 0.8784]], "relaxed_in": "r²SCAN", "starting_structure": "a measured one from the Crystallography Open Database"}, "ground_state": {"method": "r²SCAN", "program": "dft", "energy_above_hull_meV_per_atom": 0, "magnetic_order": "ferromagnetic"}, "notes_on_the_results": {"notes": ["The cheapest pair is Co–Mn (2.76 Å), whose exchange takes 1.38 eV.", "The mean distance to the atoms that were nearest to each site goes from 2.25 to 2.32 Å with Mn on Co's site (4 Si) and from 2.64 to 2.62 Å with Co on Mn's site (1 Mn, 5 Co and 5 Si, which end at 2.45 to 2.87 Å).", "The exchanged atoms' moments: Mn +2.5 μB, against +3.4 on its own site; Co +1.4 μB, against +0.8 on its own site. Each is counted in a sphere whose size follows the atom's shortest bond, so part of a change can come from that. It changes the crystal's net moment by −1.46 μB.", "A learned potential (PET-OMat) gave DFT its first guesses, and found no other low minimum by pushing the atoms around this pair, leaving aside any in which it goes back. Also relaxed: Co–Mn (2.73 Å), at the same energy; Co–Mn (2.63 Å), 0.06 eV higher. Further pairs were relaxed only with that potential, which puts Co–Si (2.24 Å), Co–Si (2.26 Å), Mn–Si (2.54 Å) and Mn–Si (2.56 Å) higher, though it can misrank them."]}, "run_times": {"this_property": ["The learned potential PET-OMat, relaxations of a supercell with an antisite pair (72 atoms, 7 defect positions): 40 s on 16 vCPUs (AMD EPYC).", "r²SCAN relaxation in a fixed cell, 4 runs (72 atoms, 18 k-points, spin-polarised): from 2.0 min (4 steps) to 6.1 min (5 steps) on 16 vCPUs, summing to 15 min.", "r²SCAN single point, 2 runs (spin-polarised): 2.1 min (12 atoms, 1,080 k-points) and 3.5 min (72 atoms, 18 k-points) on 16 vCPUs (AMD EPYC).", "r²SCAN single point, 4 runs (72 atoms, spin-polarised): from 6 s (18 k-points) to 23 s (180 k-points) on one H100 GPU, summing to 58 s.", "r²SCAN single point (12 atoms, 108 k-points, spin-polarised): 33 s on 4 vCPUs (AMD EPYC 9R45).", "r²SCAN single point (72 atoms, 180 k-points, spin-polarised): 7.6 min on 32 vCPUs (AMD EPYC).", "r²SCAN single point (72 atoms, 18 k-points, spin-polarised): 7.7 min on 16 vCPUs (AMD EPYC).", "r²SCAN single point (72 atoms, 18 k-points, spin-polarised): 23 min on 32 vCPUs (Intel Xeon).", "r²SCAN single point (72 atoms, 18 k-points, spin-polarised): 28 s on one H100 GPU.", "r²SCAN single point, with its SCF unconverged (72 atoms, 18 k-points, spin-polarised): 28 min on 16 vCPUs (AMD EPYC).", "Together these used 32 vCPU-hours and 87 s of an H100.", "Its runs, timed or not, include those on the perfect crystal."]}}